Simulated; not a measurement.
{"formula": "SrZrSi2O7", "space_group": "C2", "property": "Raman spectrum", "method": {"name": "harmonic modes at Γ, from force constants, Born charges and Raman tensors by perturbation theory in r²SCAN, with Placzek's formula for a powder's areas at 532 nm and 300 K, off resonance", "program": "The DFT code, with our own scripts for the modes, their symmetries and their areas", "known_error": "In our tests on 40 insulators, half of 110 measured Raman lines were met within 1.4%, and nine in ten within 7%; the line of largest area was the one that is measured strongest in 8 of 10 crystals (whose spectra we took from memory), and no efficiency was set against a measured one."}, "notes": ["Strongest means of largest area. Widths aren't calculated, and a narrow line may stand taller.", "Only a few kinds of bond are examined in naming a mode's motion, so it may also stretch others.", "Stability away from Γ wasn't calculated.", "The remaining notes are on the crystal's structure and ground state.", "The gap in r²SCAN is typically 20 to 30% too narrow, by our tests."], "caution": "Some of these results are doubtful; see the notes after them.", "values": {"lines_allowed_by_symmetry": 30, "strongest_line_cm-1": 532, "strongest_line_percent_of_area": 11, "strongest_line_efficiency_1e-9_per_cm_per_sr": 16, "total_efficiency_1e-9_per_cm_per_sr": 150, "lines": [{"frequency_cm-1": 57, "symmetry": "B", "area_percent_of_strongest": 23, "kinetic_energy_and_motion": "Sr 69%"}, {"frequency_cm-1": 145, "symmetry": "A", "area_percent_of_strongest": 57, "kinetic_energy_and_motion": "O 46%, Sr 37%"}, {"frequency_cm-1": 146, "symmetry": "B", "area_percent_of_strongest": 21, "kinetic_energy_and_motion": "O 52%, Sr 28%"}, {"frequency_cm-1": 170, "symmetry": "A", "area_percent_of_strongest": 41, "kinetic_energy_and_motion": "O 86%; bends Si₂O₇ groups"}, {"frequency_cm-1": 180, "symmetry": "B", "area_percent_of_strongest": 9, "kinetic_energy_and_motion": "O 62%, Sr 31%"}, {"frequency_cm-1": 207, "symmetry": "B", "area_percent_of_strongest": 13, "kinetic_energy_and_motion": "O 86%; turns Si₂O₇ groups"}, {"frequency_cm-1": 233, "symmetry": "A", "area_percent_of_strongest": 22, "kinetic_energy_and_motion": "O 52%, Zr 37%"}, {"frequency_cm-1": 250, "symmetry": "B", "area_percent_of_strongest": 10, "kinetic_energy_and_motion": "O 47%, Zr 40%"}, {"frequency_cm-1": 259, "symmetry": "A", "area_percent_of_strongest": 11, "kinetic_energy_and_motion": "O 66%, Sr 20%"}, {"frequency_cm-1": 273, "symmetry": "B", "area_percent_of_strongest": 20, "kinetic_energy_and_motion": "Zr 47%, O 45%"}, {"frequency_cm-1": 317, "symmetry": "A", "area_percent_of_strongest": 20, "kinetic_energy_and_motion": "O 74%, Zr 18%; stretches Zr–O"}, {"frequency_cm-1": 343, "symmetry": "B", "area_percent_of_strongest": 44, "kinetic_energy_and_motion": "O 71%; turns Si₂O₇ groups"}, {"frequency_cm-1": 364, "symmetry": "A", "area_percent_of_strongest": 18, "kinetic_energy_and_motion": "O 88%; bends Si₂O₇ groups"}, {"frequency_cm-1": 371, "symmetry": "B", "area_percent_of_strongest": 8, "kinetic_energy_and_motion": "O 91%; bends Si₂O₇ groups"}, {"frequency_cm-1": 409, "symmetry": "B", "area_percent_of_strongest": 49, "kinetic_energy_and_motion": "O 75%, Si 21%; bends Si₂O₇ groups"}, {"frequency_cm-1": 431, "symmetry": "A", "area_percent_of_strongest": 84, "kinetic_energy_and_motion": "O 94%; bends Si₂O₇ groups"}, {"frequency_cm-1": 443, "symmetry": "B", "area_percent_of_strongest": 16, "kinetic_energy_and_motion": "O 71%, Si 26%; bends Si₂O₇ groups"}, {"frequency_cm-1": 474, "symmetry": "A", "area_percent_of_strongest": 18, "kinetic_energy_and_motion": "O 70%, Si 28%; bends Si₂O₇ groups"}, {"frequency_cm-1": 500, "symmetry": "B", "area_percent_of_strongest": 9, "kinetic_energy_and_motion": "O 65%, Si 30%; bends Si₂O₇ groups"}, {"frequency_cm-1": 532, "symmetry": "A", "area_percent_of_strongest": 100, "kinetic_energy_and_motion": "O 89%; bends Si₂O₇ groups"}, {"frequency_cm-1": 539, "symmetry": "A", "area_percent_of_strongest": 27, "kinetic_energy_and_motion": "O 55%, Si 41%; bends Si₂O₇ groups"}, {"frequency_cm-1": 567, "symmetry": "B", "area_percent_of_strongest": 13, "kinetic_energy_and_motion": "O 69%, Si 25%; bends Si₂O₇ groups"}, {"frequency_cm-1": 661, "symmetry": "A", "area_percent_of_strongest": 20, "kinetic_energy_and_motion": "Si 59%, O 41%; stretches Si–O symmetrically"}, {"frequency_cm-1": 853, "symmetry": "B", "area_percent_of_strongest": 35, "kinetic_energy_and_motion": "O 82%, Si 18%; stretches Si–O"}, {"frequency_cm-1": 877, "symmetry": "A", "area_percent_of_strongest": 77, "kinetic_energy_and_motion": "O 62%, Si 38%; stretches Si–O antisymmetrically"}, {"frequency_cm-1": 891, "symmetry": "B", "area_percent_of_strongest": 80, "kinetic_energy_and_motion": "O 60%, Si 40%; stretches Si–O antisymmetrically"}, {"frequency_cm-1": 936, "symmetry": "B", "area_percent_of_strongest": 12, "kinetic_energy_and_motion": "O 58%, Si 42%; stretches Si–O antisymmetrically"}, {"frequency_cm-1": 937, "symmetry": "A", "area_percent_of_strongest": 32, "kinetic_energy_and_motion": "O 67%, Si 33%; stretches Si–O antisymmetrically"}, {"frequency_cm-1": 973, "symmetry": "B", "area_percent_of_strongest": 4, "kinetic_energy_and_motion": "O 91%; stretches Si–O antisymmetrically"}, {"frequency_cm-1": 979, "symmetry": "A", "area_percent_of_strongest": 21, "kinetic_energy_and_motion": "O 77%, Si 23%; stretches Si–O"}], "optical_modes_by_where_symmetry_allows_them": {"Raman and infrared": "14A + 16B"}, "mean_electronic_permittivity": 3.19}, "structure": {"cell": {"a": 7.035, "b": 8.757, "c": 4.685, "beta": 100.1}, "sites": [["Sr", "2a", 0, 0, 0], ["Zr", "2a", 0, 0.5996, 0], ["Si", "4c", 0.2095, 0.2761, 0.4257], ["O", "2b", 0, 0.2129, 0.5], ["O", "4c", 0.1364, 0.7808, 0.277], ["O", "4c", 0.1757, 0.4363, 0.2463], ["O", "4c", 0.223, 0.644, 0.7803]], "relaxed_in": "r²SCAN", "starting_structure": "a calculated one from the Alexandria database"}, "ground_state": {"method": "r²SCAN", "program": "dft", "energy_above_hull_meV_per_atom": 30, "magnetic_order": "none"}, "notes_on_the_results": {"notes": ["The line at 431 cm⁻¹ is 84% as strong as the strongest, so a small error could make them change places.", "In the vibration at 532 cm⁻¹, with the largest move of an atom taken as 0.1 Å, the first-order changes of length include −0.02 to +0.02 Å for Si–O (1.61 to 1.67 Å long, and changing most at 1.63), +0.02 to +0.05 Å for Zr–O (2.06 to 2.17 Å long, and changing most at 2.06) and −0.10 to −0.02 Å for Sr–O (2.40 to 2.79 Å long, and changing most at 2.40).", "For the three strongest lines, the sites with at least 15% of the kinetic energy are: O4 (53%) and O2 (33%) in the A line at 532 cm⁻¹; O1 (30%), O3 (27%), O4 (21%) and O2 (17%) in the A line at 431 cm⁻¹; Si (40%), O4 (29%) and O3 (28%) in the B line at 891 cm⁻¹. An element's sites are numbered in the structure's order.", "Polar modes are given at their transverse frequencies, with only the Raman area that is scattered within about 15 cm⁻¹ of those. Their longitudinal and oblique waves scatter at other frequencies, up to 1086 cm⁻¹, and are left out of the lines, the total and the shares.", "The remaining notes are on the crystal's structure and ground state.", "Another structure of this formula, a measured one (COD 2009819) in space group P2_1/c, lies 21 meV per atom below the crystal."]}, "run_times": {"this_property": ["r²SCAN DFPT Γ-point phonons, permittivity and Born charges with their ground state (11 atoms, 75 k-points, further k-points of its own for the field's response): 40 s on 16 vCPUs (Intel Xeon).", "r²SCAN DFPT Raman tensors and χ⁽²⁾ with their ground state (11 atoms, 36 k-points, further k-points of its own for the field's response): 56 s on 16 vCPUs (Intel Xeon).", "Together these used 26 vCPU-minutes."]}}